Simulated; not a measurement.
{"formula": "CaY4Zn5", "space_group": "P4/mmm", "property": "optical response and colour of a metal", "method": {"name": "r²SCAN", "program": "dft", "known_error": "In our tests on 21 metals, its reflectance near 633 nm missed the measured one by 4 percentage points in the median, but by 19 to 28 in copper, TiN and AuAl₂, and in an earlier test by 38 in VN."}, "notes": ["The spectrum is that of independent particles, without local fields or spin–orbit coupling. The free electrons' damping isn't calculated, but taken as 0.1 eV. The transitions between bands are smeared by 0.1 eV, and their lifetimes, which would smooth peaks and dips, are left out.", "A reflectance is a flat surface's at normal incidence, and the colour is that of its mirror reflection in daylight. They and ε are means over polarisations. The film is free-standing and has that mean ε, and the sunlight is AM1.5G. The sphere is far smaller than the wavelength, and a value for a range is a mean over photon energy. The dip is the lowest clear local minimum from 390 to 750 nm, and its place is only rough.", "The lowest plasmon is taken as the first energy at which ε₁ rises through zero with an ε₂ under 2, or under 5 if that zero is sharp. The strongest peak of energy loss can lie far higher. Over 8 eV ε₁ often grazes zero, so the plasmon can be many eV wide, and another zero could have counted. Its energy hasn't been tested against measurement."], "values": {"unscreened_plasma_energy_of_free_electrons_eV": 3.83, "least_unscreened_plasma_energy_over_polarisations_eV": 3.23, "polarisation_of_plasmon_and_onset": "across c", "lowest_plasmon_eV": 12.75, "interband_onset_eV": null, "reflectance_percent": {"450 nm": 48, "550 nm": 50, "633 nm": 50, "650 nm": 50}, "permittivity_at_633_nm": {"ε1": 0.96, "ε2": 16}, "dip_in_reflectance": {"wavelength_nm": 430, "reflectance_percent": 48}, "interband_ε2": {"0.5 eV": 32, "0.75 eV": 21, "1 eV": 20, "1.25 eV": 17, "1.5 eV": 17, "2 eV": 16, "3 eV": 13, "5 eV": 4.3}, "colour_CIELAB": {"L*": 76, "a*": 0, "b*": 2, "C*": 2}, "sunlight_absorbed_by_an_opaque_piece_percent": 46, "daylight_through_a_10_nm_film_percent": 29, "width_of_hyperbolic_range_eV": 0.0, "absorption_of_a_small_sphere_in_water_um2_per_um3": {"400 to 700 nm": 18, "700 to 1350 nm": 7.6}, "mean_interband_ε2_from_800_to_2500_nm": 20}, "structure": {"cell": {"a": 3.579, "c": 17.929}, "sites": [["Ca", "1a", 0, 0, 0], ["Y", "2g", 0, 0, 0.2031], ["Y", "2g", 0, 0, 0.401], ["Zn", "1d", 0.5, 0.5, 0.5], ["Zn", "2h", 0.5, 0.5, 0.109], ["Zn", "2h", 0.5, 0.5, 0.3017]], "relaxed_in": "r²SCAN", "starting_structure": "a calculated one, made by putting other elements into a structure from the Materials Project or the Crystallography Open Database and relaxing it with the learned potential PET-OMat"}, "ground_state": {"method": "r²SCAN", "program": "dft", "energy_above_hull_meV_per_atom": 7, "magnetic_order": "none"}, "notes_on_the_results": {"notes": ["The free electrons' plasma energy is 3.83 eV (4.1 across c and 3.2 along c). The plasmon is given for light polarised across c, where the crystal conducts best. That polarisation's ε₁ first rises through zero at 1.30 eV, but with an ε₂ of 16 that is too damped to count as a plasmon. The lowest zero that is sharp, or has little loss, is the plasmon at 12.75 eV.", "Up to 8 eV, the mean ε₂ of the transitions between bands has a local peak of 5.2 at 6.5 eV. For light polarised across c, the ε₂ of the transitions between bands is already over 1 at 0.3 eV, the lowest energy that is looked at, so no onset is given. A clear window, in which it stays under 1 just above the plasmon, is looked for only where the plasmon lies under 5 eV.", "At 633 nm, by axis, ε is 1.7 + 17i across c and −0.58 + 16i along c.", "The absorption of a small sphere of it in water has no strong, clear peak between 0.5 and 5 eV, but rises to 116 μm² per μm³ by 5 eV. The sphere's plasmon needs ε₁ near −3.5 and a small ε₂.", "From 1.31 eV to 2.14 eV, ε₁ is negative for one polarisation and positive for another, and that is the widest of several such stretches. But to count as hyperbolic it has to be larger in size than ε₂ in both, and no such range is 0.05 eV wide. Within that stretch it comes nearest at 1.38 eV, where ε is 1.4 + 16i across c and −1.7 + 20i along c."]}, "run_times": {"this_property": ["r²SCAN single point with independent-particle optics (10 atoms, 288 k-points, 90 empty bands): 26 min on 4 vCPUs (AMD EPYC)."]}}